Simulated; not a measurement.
{"formula": "BiCuNpO6", "space_group": "Cc", "property": "Mössbauer parameters", "of": {"nucleus": "237Np"}, "method": {"name": "r²SCAN", "program": "dft", "known_error": "In our tests its isomer shifts missed 6 measured ones by 6 mm/s on average, of a range of 92."}, "notes": ["The parameters are for atoms at rest. They are calculated with harder PAW data than usual. Velocities are for the γ ray of 59.54 keV. They are calculated without the U, on the structure and in the magnetic order that r²SCAN+U gave. The coupling is eQVzz, for the ground level's tabulated quadrupole moment Q of +3886 mb (Stone, IAEA, INDC(NDS)-0833, 2021).", "The isomer shift is against NpAl₂, from the density at the nucleus by a straight line that is fitted to the measured shifts of 6 sites. So few sites, of which only one is in a metal, make the known error itself unsure. The one of Np(VI) was missed by 16 mm/s when it was left out of the fit. We haven't compared this nucleus's calculated couplings with measured ones.", "Spin–orbit coupling is left out, which can move the gradients at and beside Bi and Np. In our tests it moved some heavy elements' by next to nothing, and Bi's in Bi₂Se₃ by over half.", "The gradients are those of the magnetic state, whose order, uneven filling of the orbitals or slight distortion can give a site a gradient or an asymmetry that the structure's symmetry forbids.", "The remaining notes are on the crystal's structure and ground state.", "In our tests on ten oxides and oxychlorides of divalent Cu, the gap in r²SCAN with a U missed measured ones by 0.4 eV on average, and was from 1.0 too narrow to 0.4 too wide.", "With spin–orbit coupling a gap in r²SCAN+U is usually too narrow, so it needn't be nearer the real one than the gap without.", "r²SCAN+U can choose the wrong magnetic order, or give one to a crystal that really has none.", "Where Cu is beyond divalent, the gap and the moments can be false: r²SCAN with a U gave both to LaCuO₃, whose films are paramagnetic metals (Wang et al., arXiv:2504.07369, 2025).", "With a U, an order of the d orbitals can distort a crystal far more than it really does."], "caution": "The crystal's structure or ground state is in some doubt; see the notes after the results.", "values": {"sites": {"Np": {"isomer_shift_mm_per_s": -79, "quadrupole_coupling_mm_per_s": null}}}, "structure": {"cell": {"a": 5.569, "b": 8.943, "c": 10.051, "beta": 92.5}, "sites": [["Bi", "4a", 0, 0.0019, 0], ["Cu", "4a", 0.0224, 0.3166, 0.7497], ["Np", "4a", 0.0139, 0.3451, 0.2483], ["O", "4a", 0.1541, 0.1964, 0.3642], ["O", "4a", 0.16, 0.4844, 0.8647], ["O", "4a", 0.1959, 0.1625, 0.8507], ["O", "4a", 0.3319, 0.3339, 0.1461], ["O", "4a", 0.3639, 0.3068, 0.6229], ["O", "4a", 0.3851, 0.0129, 0.1413]], "relaxed_in": "r²SCAN+U (U = 3 eV on Cu)", "starting_structure": "a calculated one from the Alexandria database"}, "ground_state": {"method": "r²SCAN+U", "program": "dft", "energy_above_hull_meV_per_atom": 90, "magnetic_order": "antiferromagnetic"}, "notes_on_the_results": {"notes": ["At Np the calculation gives a quadrupole coupling eQVzz of +76.42 mm/s, from Vzz = +39.1 towards a neighbouring O and η = 0.38, with Vzz in 10²¹ V/m².", "No quadrupole coupling is given as a value, since the f shell may be partly filled, and this calculation can't be relied on for which of its orbitals are filled.", "No hyperfine field is given, since at Np it usually comes mostly from the 5f electrons' orbital moment, which needs spin–orbit coupling.", "The remaining notes are on the crystal's structure and ground state.", "The crystal's relaxation began in space group P-31c with 18 atoms in the primitive cell, and didn't keep that symmetry.", "The electrons with a U may settle in several states, and this is the lowest that a search found in this cell.", "The ground state's band edges weren't searched for again with spin–orbit coupling, so its gap with that may be too wide."]}, "run_times": {"this_property": ["r²SCAN single point, 2 runs (36 atoms, spin-polarised): 88 s (24 k-points) and 3.2 min (90 k-points) on 16 vCPUs (Intel Xeon).", "r²SCAN single point with electric field gradients (36 atoms, 90 k-points, spin-polarised, 800 eV cutoff): 11 min on 16 vCPUs (Intel Xeon).", "Together these used 4.1 vCPU-hours."]}}